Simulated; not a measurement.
{"formula": "C7H9N3O2", "space_group": "P-1", "property": "band gap", "method": {"name": "HSE06, without phonons or spin–orbit coupling, but for the values that name the coupling", "program": "dft", "known_error": ""}, "notes": ["Coordinates of k are in the reciprocal axes of the conventional cell."], "structure": {"cell": {"a": 6.366, "b": 7.765, "c": 8.453, "alpha": 73, "beta": 84.95, "gamma": 70.04}, "sites": [["C", "2i", -0.0002, 0.1485, 0.1781], ["C", "2i", 0.0367, 0.022, 0.7359], ["C", "2i", 0.1152, 0.8279, 0.3904], ["C", "2i", 0.1551, 0.7189, 0.9406], ["C", "2i", 0.3454, 0.7564, 0.9683], ["C", "2i", 0.3715, 0.9266, 0.8735], ["C", "2i", 0.3878, 0.2943, 0.4006], ["H", "2i", 0.0448, 0.4945, 0.7194], ["H", "2i", 0.0684, 0.7008, 0.4475], ["H", "2i", 0.1304, 0.5865, 0.0107], ["H", "2i", 0.146, 0.176, 0.206], ["H", "2i", 0.2237, 0.2984, 0.7254], ["H", "2i", 0.3552, 0.1623, 0.469], ["H", "2i", 0.3616, 0.585, 0.6147], ["H", "2i", 0.4705, 0.6564, 0.0602], ["H", "2i", 0.4806, 0.039, 0.1139], ["O", "2i", 0.2062, 0.4315, 0.7198], ["O", "2i", 0.2612, 0.4233, 0.294], ["N", "2i", 0.2211, 0.058, 0.762], ["N", "2i", 0.2936, 0.8457, 0.4329], ["N", "2i", 0.4183, 0.6981, 0.5551]], "relaxed_in": "r²SCAN+rVV10", "starting_structure": "a measured one from the Crystallography Open Database"}, "values": {"band_gap_eV": 3.63, "gap_type": "direct", "valence_top_at": "zone-boundary point k = (0.5, 0.5, 0.5)", "conduction_bottom_at": "zone-boundary point k = (0.5, 0.5, 0.5)", "least_direct_gap_eV": 3.63, "band_gap_with_spin_orbit_eV": 3.63}, "ground_state": {"method": "r²SCAN+rVV10", "program": "dft", "energy_above_hull_meV_per_atom": 239, "band_gap_eV": 2.82, "magnetic_order": "none"}, "notes_on_the_results": {"notes": ["Spin–orbit coupling doesn't change the gap in r²SCAN on this structure, and so is taken not to change HSE06's.", "The remaining notes are on the crystal's structure and ground state.", "Its volume ends 5% smaller than in the measured structure from which it began. The calculation leaves out thermal and zero-point expansion."]}, "run_times": {"this_property": ["HSE06 single point with band energies (42 atoms, 36 k-points, bands at 7 k-points): 19 s on 32 vCPUs (AMD EPYC).", "r²SCAN single point, 2 runs (42 atoms): 9 s (36 k-points) and 12 s (112 k-points) on 16 vCPUs (AMD EPYC).", "r²SCAN single point with band energies, 3 runs (42 atoms, 36 k-points): from 7 s (bands at 15 k-points) to 9 s (bands at 53 k-points) on 16 vCPUs (AMD EPYC), summing to 25 s.", "r²SCAN+SOC single point with band energies (42 atoms, 36 k-points, with a search for the band edges over many further k-points): 15 s on 16 vCPUs (AMD EPYC).", "Together these used 26 vCPU-minutes.", "Of these, the runs added for a study of the band edges with spin–orbit coupling (methods run: r²SCAN, r²SCAN+SOC) used 16 vCPU-minutes.", "A calculation may also rest on runs that weren't added for it."]}}